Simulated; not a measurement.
{"formula": "Sc4Ni2CuAg", "space_group": "R-3m", "property": "plasma frequency and Fermi velocity", "method": {"name": "r²SCAN", "program": "The DFT code and BoltzTraP2 26.3.1", "known_error": "In our tests on 28 metals, its plasma frequencies missed the measured ones by 13% in the median and were mostly too high, most of all in the magnets Fe and FeSn, at 1.7 and 2.6 times the measured."}, "notes": ["BoltzTraP2 interpolated the bands from 1030 irreducible k-points. The sums over the Fermi surface are at 300 K, without spin–orbit coupling. The plasma frequency is Drude's, unscreened. All electrons are taken to have one mean free path λ, which isn't calculated. Correlations that make electrons heavier are left out."], "values": {"plasma_frequency_eV": 5.2, "rms_fermi_velocity_1e5_m_per_s": 4.96, "resistivity_times_mean_free_path_1e-16_ohm_m2": 9.39, "lowest_plasma_frequency_eV": 5.17, "highest_plasma_frequency_eV": 5.25, "resistivity_times_mean_free_path_along_best_axis_1e-16_ohm_m2": 9.35, "resistivity_times_mean_free_path_along_worst_axis_1e-16_ohm_m2": 9.41}, "structure": {"cell": {"a": 4.577, "c": 22.465}, "sites": [["Sc", "6c", 0, 0, 0.1212], ["Sc", "6c", 0, 0, 0.3717], ["Ni", "6c", 0, 0, 0.2502], ["Cu", "3a", 0, 0, 0], ["Ag", "3b", 0, 0, 0.5]], "relaxed_in": "r²SCAN", "starting_structure": "a calculated one from the Alexandria database"}, "ground_state": {"method": "r²SCAN", "program": "dft", "energy_above_hull_meV_per_atom": 32, "magnetic_order": "none"}, "notes_on_the_results": {"notes": ["The plasma frequency is 5.17 eV in the ab plane and 5.25 along c, with a root mean square of 5.20. On their own k-mesh, these sums have 0.71 states per eV and atom at the Fermi level.", "The resistivity times λ is 9.41 × 10⁻¹⁶ Ω m² in the ab plane and 9.35 along c, with a harmonic mean of 9.39."]}, "run_times": {"this_property": ["r²SCAN single point with band energies, 2 runs (8 atoms, 392 k-points): 18 s (bands at 58 k-points) and 20 s (bands at 144 k-points) on 4 vCPUs (AMD EPYC).", "r²SCAN single point with band energies, 5 runs (8 atoms, 392 k-points): from 13 s (bands at 320 k-points) to 19 s (bands at 1,030 k-points) on 16 vCPUs (AMD EPYC), summing to 79 s.", "BoltzTraP2, band interpolation and Boltzmann transport, 4 runs (8 atoms, 6 bands): from 5 s (58 irreducible k-points) to 10 s (1,030 irreducible k-points) on 4 vCPUs (AMD EPYC), summing to 27 s.", "Together these used 25 vCPU-minutes."]}}